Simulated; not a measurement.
{"formula": "GdFe6Sn6", "space_group": "Cmcm", "property": "magnetic moments under pressure", "method": {"name": "r²SCAN, from cells of slightly less and more volume with the shape and atoms relaxed, at 0 K", "program": "dft", "known_error": "In our tests of r²SCAN on three strongly magnetic metals, the net moment's fall with pressure was within 12% of the measured one in two of them, but three times too small in YFe₂, and in 29 crystals whose d ln m/d ln V was 1 or more, another meta-GGA found no magnetic order in half, and typically differed by a factor of two in the rest."}, "notes": ["The values leave out spin–orbit coupling.", "The remaining notes are on the crystal's structure and ground state.", "r²SCAN puts the magnetic metals Cr, Fe and Co too low in energy beside many of their compounds, so one that has been made can seem unstable, most of all where that element is among its competing phases. r²SCAN puts grey tin, the reference for Sn, about 0.1 eV per atom too far below white tin, the metal (against the real difference in Mehl et al., arXiv:2010.07168). So a metal's formation energy can be about 0.1 eV too high for each Sn atom, as our fit to measured intermetallics also finds, with a wide scatter. That changes its energy above the hull only where elemental Sn is a competing phase.", "r²SCAN can give a metal moments that are too large, or that the real one lacks, and can choose the wrong order."], "values": {"log_moment_slope_with_log_volume": 0.5, "hydrostatic_bulk_modulus_GPa": 101}, "structure": {"cell": {"a": 9.036, "b": 18.778, "c": 5.429}, "sites": [["Gd", "4c", 0, 0.1276, 0.25], ["Fe", "8d", 0.25, 0.25, 0], ["Fe", "8e", 0.2472, 0, 0], ["Fe", "8g", 0.2476, 0.8749, 0.25], ["Sn", "4c", 0, 0.2951, 0.25], ["Sn", "4c", 0, 0.4596, 0.25], ["Sn", "4c", 0, 0.7891, 0.25], ["Sn", "4c", 0, 0.9582, 0.25], ["Sn", "8g", 0.1618, 0.6247, 0.25]], "relaxed_in": "r²SCAN", "starting_structure": "a calculated one from the Open Quantum Materials Database"}, "ground_state": {"method": "r²SCAN", "program": "dft", "energy_above_hull_meV_per_atom": 69, "magnetic_order": "ferrimagnetic"}, "notes_on_the_results": {"notes": ["With 2% less and more volume (steps of 0.02 in ln V), and the shape and atoms relaxed, in the same magnetic order, the pressure changes by +2.13 and −1.92 GPa, which is a bulk modulus of 101 GPa. Each 1% of volume changes a by 0.30%, b by 0.35% and c by 0.34%.", "The integral of the spin density's size, which is 1.97 μB per atom, changes by −1.01% when squeezed and by +1.00% when stretched, so d ln m/d ln V is 0.50. The net moment changes by −0.166 and +0.173 μB per formula unit."]}, "run_times": {"this_property": ["r²SCAN relaxation in a fixed cell, 6 runs (26 atoms, 192 k-points, spin-polarised): from 2.0 min (2 steps) to 3.6 min (3 steps) on 16 vCPUs (Intel Xeon), summing to 18 min."]}}